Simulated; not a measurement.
{"formula": "AgZnIn", "space_group": "P4/nmm", "property": "plasma frequency and Fermi velocity", "method": {"name": "r²SCAN", "program": "The DFT code and BoltzTraP2 26.3.1", "known_error": "In our tests on 28 metals, its plasma frequencies missed the measured ones by 13% in the median and were mostly too high, most of all in the magnets Fe and FeSn, at 1.7 and 2.6 times the measured."}, "notes": ["BoltzTraP2 interpolated the bands from 1092 irreducible k-points. The sums over the Fermi surface are at 300 K, without spin–orbit coupling. The plasma frequency is Drude's, unscreened. All electrons are taken to have one mean free path λ, which isn't calculated. Correlations that make electrons heavier are left out."], "values": {"plasma_frequency_eV": 7.11, "rms_fermi_velocity_1e5_m_per_s": 12.7, "resistivity_times_mean_free_path_1e-16_ohm_m2": 12.9, "lowest_plasma_frequency_eV": 5.18, "highest_plasma_frequency_eV": 7.89, "resistivity_times_mean_free_path_along_best_axis_1e-16_ohm_m2": 10.8, "resistivity_times_mean_free_path_along_worst_axis_1e-16_ohm_m2": 21.1}, "structure": {"origin_choice": 2, "cell": {"a": 3.76, "c": 8.132}, "sites": [["Ag", "2c", 0.25, 0.25, 0.2405], ["Zn", "2a", 0.75, 0.25, 0], ["In", "2c", 0.25, 0.25, 0.6198]], "relaxed_in": "r²SCAN", "starting_structure": "a calculated one from the Alexandria database"}, "ground_state": {"method": "r²SCAN", "program": "dft", "energy_above_hull_meV_per_atom": 60, "magnetic_order": "none"}, "notes_on_the_results": {"notes": ["The plasma frequency is 7.89 eV in the ab plane and 5.18 along c, with a root mean square of 7.11. On their own k-mesh, these sums have 0.23 states per eV and atom at the Fermi level.", "The resistivity times λ is 10.8 × 10⁻¹⁶ Ω m² in the ab plane and 21.1 along c, with a harmonic mean of 12.9."]}, "run_times": {"this_property": ["r²SCAN single point with band energies, 2 runs (6 atoms, 384 k-points): 8 s (bands at 72 k-points) and 14 s (bands at 180 k-points) on 4 vCPUs (AMD EPYC).", "r²SCAN single point with band energies, 5 runs (6 atoms, 384 k-points): from 7 s (bands at 320 k-points) to 13 s (bands at 1,092 k-points) on 16 vCPUs (AMD EPYC), summing to 46 s.", "BoltzTraP2, band interpolation and Boltzmann transport, 4 runs (6 atoms, 5 bands): from 8 s (72 irreducible k-points) to 14 s (1,092 irreducible k-points) on 4 vCPUs (Intel Xeon), summing to 40 s.", "Together these used 16 vCPU-minutes."]}}